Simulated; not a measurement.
{"formula": "LaNi5", "space_group": "P6/mmm", "property": "relaxed structure and ground state", "method": {"name": "rVV10", "program": "VASP 6.6.1", "in_general": "The crystal is relaxed with density functional theory in VASP, a plane-wave PAW code, using rVV10, a nonlocal van der Waals functional, with spin. DFT starts from a learned potential's guess (PET-MAD or PET-OMat) where that lies near the starting structure, and from the starting structure too where the guess goes far. A few collinear magnetic orders are tried wherever a moment survives, and the relaxation keeps the starting symmetry unless such an order lowers it. All this is at 0 K, for perfectly ordered crystals, without zero-point energy, spin–orbit coupling or a Hubbard U. VASP gives the energies, forces and stresses, and our own optimiser moves the atoms and the cell, with the stress corrected for the finite cutoff.", "caveats": ["This functional's exchange is a GGA's, which makes a magnetic insulator's gap far too narrow, or closes it. In our test rev-vdW-DF2 gave NiCl₂ 1.0 eV, where HSE06 gave 4.2."]}, "notes": ["This functional's exchange is a GGA's, which makes a magnetic insulator's gap far too narrow, or closes it. In our test rev-vdW-DF2 gave NiCl₂ 1.0 eV, where HSE06 gave 4.2."], "structure": {"cell": {"a": 5.036, "c": 4.007}, "sites": [["La", "1a", 0, 0, 0], ["Ni", "2c", "1/3", "2/3", 0], ["Ni", "3g", 0.5, 0, 0.5]], "relaxed_in": "rVV10", "starting_structure": "a measured one from the Crystallography Open Database", "before_relaxation": {"space_group": "P6/mmm", "cell": {"a": 5.013, "c": 3.987}, "sites": [["La", "1a", 0, 0, 0], ["Ni", "2c", "1/3", "2/3", 0], ["Ni", "3g", 0.5, 0, 0.5]]}}, "values": {"volume_Å3_per_atom": 14.67, "density_g_per_cm3": 8.16, "formation_energy_eV_per_atom": -0.288, "band_gap_eV": 0.0, "magnetic_order": "ferromagnetic", "net_spin_moment_μB_per_formula_unit": 1.44, "largest_atomic_spin_moment_μB": 0.37}, "measured": ["Measured at an unlisted temperature: a = 5.013 Å and c = 3.987 Å (Kisi et al., Journal of Alloys and Compounds, 1992; COD 1000025). The relaxed volume is 1.4% larger."], "notes_on_the_results": {"notes": ["Relaxed LaNi₅: space group P6/mmm, 6 atoms in the primitive cell, 14.67 Å³ per atom, 8.16 g/cm³", "Neighbours: La has 18 Ni (6 at 2.91 and 12 at 3.22 Å) and 2 La at 4.01 Å. Ni1 has 9 Ni (6 at 2.48 and 3 at 2.91 Å) and 3 La at 2.91 Å. Ni2 has 8 Ni (4 at 2.48 and 4 at 2.52 Å) and 4 La at 3.22 Å [icosahedron].", "Formation energy: −0.288 eV per atom, from double hcp La (space group P6_3/mmc) and ferromagnetic fcc Ni (space group Fm-3m).", "Magnetism: ferromagnetic, with a net moment of 1.44 μB per formula unit (μ₀M = 0.191 T). The moments within atomic spheres, whose radii are about 0.4 of each atom's shortest bond and so grow with it, are La −0.05, Ni1 0.29, Ni2 0.37 μB. DFT often gives a metal weak moments that the real one lacks, so these may not be real.", "This is the lowest state found from seven collinear starts. On the structure relaxed from parallel spins, rougher runs with fewer k-points give the states these energies in meV per Ni: parallel, 0; no moments, +7.3. With each relaxed and with the full k-points, the best other state lies 7.5 meV per Ni higher.", "Band gap (rVV10): none, so it is a metal. The density of states at the Fermi level, averaged over about 0.1 eV, is 0.86 per eV per atom. Its spin polarisation is 45%, in favour of the minority spin."]}, "run_times": {"this_calculation": ["VASP, rVV10 single point, 10 runs: from 90 s (6 atoms, 80 k-points, spin-polarised, light settings) to 19 min (12 atoms, 196 k-points, spin-polarised, light settings) on 16 vCPUs, summing to 54 min.", "The learned potential PET-OMat, finite-difference Hessian to precondition DFT's relaxation, 3 runs (6 atoms): 11 to 15 s each on 4 vCPUs (AMD EPYC), summing to 38 s.", "VASP, rVV10 relaxation, 3 runs (6 atoms): from 4.3 min (288 k-points, 3 steps) to 8.4 min (640 k-points, 6 steps) on 16 vCPUs (AMD EPYC), summing to 21 min.", "VASP, rVV10 single point with band energies (6 atoms, 640 k-points, bands at 136 k-points, spin-polarised): 5.5 min on 16 vCPUs (Intel Xeon).", "Together these used 21 vCPU-hours."]}}